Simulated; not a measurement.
{"title": "On amorphous Al₂O₃ with 7.2 F per nm², SiBr₄ hands one Br to one Al atom, and leaves with one of the surface's halogen atoms", "sort": "barrier of a ligand exchange", "process": "A model of a step in thermal atomic layer etching. Materials and reagents are varied systematically, so this pair needn't be a known or workable etch.", "equation": "F* + SiBr₄ → Br* + SiFBr₃", "notation": "A star marks what is bound to the surface. Each gas is the one written molecule, though some would condense or form dimers, as those of Al and Ga do strongly.", "surface": "amorphous Al₂O₃ with 7.2 F per nm². The reacting atom is one of the top Al atoms, chosen for its bonds to F. It starts with 2 O and 2 F as neighbours, of which 1 F is terminal. Only paths that hand the ligand to that atom were searched.", "series": [{"series": "On fluorides and fluorinated surfaces, SiBr₄ hands one Br to a metal atom, and leaves with one of the surface's halogen atoms", "what_changes": "the surface", "here": "amorphous Al₂O₃ with 7.2 F per nm²"}, {"series": "On surfaces of Al₂O₃ that end in a halide, SiBr₄ hands one Br to a metal atom, and leaves with one of the surface's halogen atoms", "what_changes": "the face or the site", "here": "amorphous Al₂O₃ with 7.2 F per nm²"}, {"series": "On amorphous Al₂O₃ with 7.2 F per nm², a reagent hands one Br to one Al atom, and leaves with one of the surface's halogen atoms", "what_changes": "the reagent", "here": "SiBr₄"}, {"series": "On amorphous Al₂O₃ with 7.2 F per nm², SiL₄ hands one L to one Al atom, and leaves with one of the surface's halogen atoms", "what_changes": "the ligand L", "here": "Br"}], "method": {"slab": "The slab was cut from a glass that the learned potential PET-MAD-S 1.6 quenched from the melt, and that r²SCAN+rVV10 relaxed to zero stress. Its lower part is held, and carries three split water molecules. That potential placed the water, and annealed the slab, and r²SCAN+rVV10 then chose among several forms. The top's F atoms took the places of the hydroxyls from four split water molecules. A search with that potential then led to a lower form of its top, which DFT confirmed and relaxed. For this record DFT relaxed all but the 52 held atoms of the slab's 103 (Al₃₆H₆O₅₃F₈), in a periodic cell of 10.36 by 10.70 Å at 90° (1.11 nm²) that is 27.5 Å high.", "dft": "Plane-wave PAW DFT, with a cutoff of 570 eV (around which the plane waves fade out), the Γ point alone, Gaussian smearing of 0.02 eV and a dipole correction. Each gas is one molecule in a box, at the same cutoff. Structures were converged on r²SCAN+rVV10's own forces, to 0.03 eV/Å unless a doubt says otherwise, by our optimiser, in which a learned potential only chooses the next point. Each energy is then a single point with a search for lower electronic states, magnetic ones included. The values in HSE06-D3(BJ), rev-vdW-DF2, RPBE and ωB97M-V are such single points on r²SCAN+rVV10's structures, and not those methods' own minima or saddles. RPBE has no dispersion term, so can put a state that dispersion binds, as it does a large adsorbed molecule, far too high.", "search": "Paths were searched with the potential PET-MAD (PET-MAD-S 1.6, learned from r²SCAN without spin), with D3(BJ) added. From 52 choices of reacting atoms it relaxed 224 poses with the bonds half made, tried to climb from 32 of them to saddles, and drove the bonds from 20 other starts, and found 24 paths, repeats included. The choices were of these sorts: Si goes to a terminal F of the same Al atom; Si goes to a terminal F that isn't bonded to that Al atom; Si goes to a bridging F of the same Al atom; Si goes to a bridging F that isn't bonded to that Al atom. 3 of the lowest paths were then tried in DFT. The record gives one that runs downhill from the gas if there is one, and otherwise the lowest, preferring those without side reactions. Each saddle has a negative curvature in DFT, and was followed down on both sides. A lower path, or another reaction altogether, may exist. Any barrier between the gas and the path's start wasn't searched for in DFT. Where a path's products lie above its saddle, it was ranked mostly by their energy in the potential. The potential also searched for deeper bound states, from about 30 starts in which the ligand had already passed. In r²SCAN+rVV10, none had a rise to the products over 0.1 eV above the path's largest.", "zero_point_terms": "They are harmonic, from the vibrations of 10 atoms at and around the reacting bonds, with all the others held.", "warnings": "The optimiser's points go through the program's interface for dynamics, which can warn of a trajectory's energy whenever the search jumps to an unrelated structure. A real change of electronic state at a given structure shows against its single point, and is then listed as a doubt."}, "known_errors": ["This sort missed our check against the temperatures at which chlorosilanes begin to exchange Cl for F on fluoride powders, which tests only an order. Over 14 cases, the path's highest point over the free reagent in r²SCAN+rVV10 put 16 of 22 like pairs (73%) in the measured order, where the mark was 75% and chance gives 50%. No other reagent or sort of surface was tested. Si(CH₃)₄, which doesn't react, lay above SiCl₄ on 5 of the 5 fluorides that have both values, where the mark was 5 of 6. No single step's measured barrier was found.", "A search with twice the effort and another seed led DFT to a highest saddle or a product over 0.1 eV lower in 8 of 28 repeated cases (by up to 1.19 eV), and to another sort of outcome in 3. On bare oxides alone, it found a lower one in 4 of 7. A finer k-mesh changed 14 cases' energies by 0.003 eV on average (0.4% of their mean size), and by at most 0.01.", "Molecules and crystals passed our check of the changes between like cases, against measured or tabulated enthalpies, which include the vibrations that these energies lack. r²SCAN+rVV10's mean errors, with their shares of the enthalpies' mean size, were 0.17 eV (5%) for 19 sublimations of halides, 0.10 eV (9%) for 13 gaseous dimers and adducts, 0.31 eV (33%) for 9 gas reactions that each exchange two to four F for Cl (half of it from InF₃ alone) and 0.33 eV (35%) for 4 reactions that form gaseous acetylacetonates. In the first two groups its values mostly lie above the enthalpies. On r²SCAN+rVV10's structures the four shares were 4, 8, 50 and 52% in HSE06-D3(BJ); 11, 10, 39 and 46% in rev-vdW-DF2; 43, 42, 41 and 53% in RPBE; 4, 5, 35 and 24% in ωB97M-V.", "Energies are electronic ones, extrapolated to no smearing, with no zero-point, thermal or entropy terms and no spin–orbit coupling. They hold for this slab and coverage, and the slab's size wasn't varied for this case."], "doubts": ["This is one patch of 1.1 nm² of one glass, whose sites differ from each other and from other patches'."], "reacting_bonds": {"site_and_mechanism": "Si goes to a terminal F of the same Al atom", "bonds_to_form": ["Br107–Al84", "Si104–F101"], "bonds_to_break": ["Si104–Br107"], "bonds_free_to_break_or_stay": ["F101–Al84"]}, "outcome": "One saddle was found on the path.", "values": [{"quantity": "barrier", "definition": "The energy of the saddle less that of the adsorbed complex. The path itself starts 0.25 eV above the latter, and no barrier between those two was calculated.", "eV": {"r²SCAN+rVV10": 0.73, "HSE06-D3(BJ)": 0.8, "rev-vdW-DF2": 0.71, "RPBE": 0.71, "ωB97M-V": 0.76}, "agreement": "The slab's 4 methods with dispersion span 0.09 eV, or 12% of r²SCAN+rVV10's value.", "zero_point_term_to_add_eV": {"r²SCAN+rVV10": -0.01}}, {"quantity": "saddle's energy from the gas", "definition": "The energy of the saddle less that of the reactants apart. It's negative where the saddle lies below the gas's level.", "eV": {"r²SCAN+rVV10": 0.06, "HSE06-D3(BJ)": -0.06, "rev-vdW-DF2": 0.15, "RPBE": 0.9, "ωB97M-V": 0.05}, "agreement": "The slab's 4 methods with dispersion disagree on the sign, and span 0.21 eV. RPBE, without dispersion, has the same sign as r²SCAN+rVV10.", "zero_point_term_to_add_eV": {"r²SCAN+rVV10": 0.0}}, {"quantity": "reverse barrier", "definition": "The energy of the saddle less that of the path's end.", "eV": {"r²SCAN+rVV10": 0.75, "HSE06-D3(BJ)": 0.79, "rev-vdW-DF2": 0.69, "RPBE": 0.79, "ωB97M-V": 0.78}, "agreement": "The slab's 4 methods with dispersion span 0.10 eV, or 13% of r²SCAN+rVV10's value.", "zero_point_term_to_add_eV": {"r²SCAN+rVV10": -0.02}}, {"quantity": "largest rise", "definition": "Each method's own largest rise from one state to a later one, between the reactants and the products, among the states that it calculated. In r²SCAN+rVV10 it's from the adsorbed complex to the saddle.", "eV": {"r²SCAN+rVV10": 0.73, "HSE06-D3(BJ)": 0.8, "rev-vdW-DF2": 0.71, "RPBE": 0.9, "ωB97M-V": 0.76}, "agreement": "The slab's 4 methods with dispersion span 0.09 eV, or 12% of r²SCAN+rVV10's value.", "zero_point_term_to_add_eV": {"r²SCAN+rVV10": -0.01}}, {"quantity": "adsorption energy", "definition": "The energy of the adsorbed complex less that of the reactants apart. It's negative where the gas binds, before it reacts. Only places near the reacting sites were searched.", "eV": {"r²SCAN+rVV10": -0.66, "HSE06-D3(BJ)": -0.85, "rev-vdW-DF2": -0.56, "RPBE": 0.19, "ωB97M-V": -0.71}, "agreement": "The slab's 4 methods with dispersion agree on the sign, and span 0.29 eV, or 44% of r²SCAN+rVV10's value. RPBE, without dispersion, has the opposite sign to r²SCAN+rVV10.", "zero_point_term_to_add_eV": {"r²SCAN+rVV10": 0.01}}, {"quantity": "reaction energy", "definition": "The energy of the products apart less that of the reactants apart. It's negative where the step releases energy. The surface after was relaxed from this path's end, and may not be in its lowest form.", "eV": {"r²SCAN+rVV10": -0.3, "HSE06-D3(BJ)": -0.31, "rev-vdW-DF2": -0.22, "RPBE": -0.14, "ωB97M-V": -0.32}, "agreement": "The slab's 4 methods with dispersion agree on the sign, and span 0.10 eV, or 33% of r²SCAN+rVV10's value. RPBE, without dispersion, has the same sign as r²SCAN+rVV10.", "zero_point_term_to_add_eV": {"r²SCAN+rVV10": 0.01}}, {"quantity": "reaction energy before anything leaves", "definition": "The energy of the path's end less that of the reactants apart.", "eV": {"r²SCAN+rVV10": -0.68, "HSE06-D3(BJ)": -0.85, "rev-vdW-DF2": -0.54, "RPBE": 0.11, "ωB97M-V": -0.73}, "agreement": "The slab's 4 methods with dispersion agree on the sign, and span 0.31 eV, or 46% of r²SCAN+rVV10's value. RPBE, without dispersion, has the opposite sign to r²SCAN+rVV10.", "zero_point_term_to_add_eV": {"r²SCAN+rVV10": 0.02}}, {"quantity": "desorption energy of what leaves", "definition": "The energy of the products apart less that of the path's end. It includes the surface's relaxation afterwards, and no barrier to it was searched for.", "eV": {"r²SCAN+rVV10": 0.38, "HSE06-D3(BJ)": 0.54, "rev-vdW-DF2": 0.32, "RPBE": -0.25, "ωB97M-V": 0.41}, "agreement": "The slab's 4 methods with dispersion agree on the sign, and span 0.22 eV, or 58% of r²SCAN+rVV10's value. RPBE, without dispersion, has the opposite sign to r²SCAN+rVV10.", "zero_point_term_to_add_eV": {"r²SCAN+rVV10": -0.01}}], "rate_constants": {"about": "log₁₀ of rates in s⁻¹ over one saddle at one site, by harmonic transition-state theory. Each takes its method's energies, and r²SCAN+rVV10's quantum vibrations of the atoms that the zero-point terms cover, with those under 50 cm⁻¹ raised to that. The spread is that of the methods with dispersion. It isn't the whole error, since tunnelling, other paths, anharmonic motion and the other atoms' entropy are left out. None is given where a barrier is too low for the theory, or from a molecule that the method binds by under 3kT. They haven't been checked against measurements, and aren't rates of growth or etching.", "tables": [{"of": "From the gas over the saddle. It's for a free site and an ideal gas at 1 Torr, and holds while adsorbed molecules mostly desorb again. None is given where they would mostly fill the site.", "rates": [{"celsius": 150, "log10_per_second": {"r²SCAN+rVV10": -1.4, "HSE06-D3(BJ)": 0.0, "rev-vdW-DF2": -2.4, "RPBE": -11.4, "ωB97M-V": -1.3}, "spread_in_decades": 2.4}, {"celsius": 250, "log10_per_second": {"r²SCAN+rVV10": -1.1, "HSE06-D3(BJ)": 0.1, "rev-vdW-DF2": -1.9, "RPBE": -9.1, "ωB97M-V": -1.0}, "spread_in_decades": 2.0}, {"celsius": 350, "log10_per_second": {"r²SCAN+rVV10": -0.8, "HSE06-D3(BJ)": 0.1, "rev-vdW-DF2": -1.5, "RPBE": -7.6, "ωB97M-V": -0.8}, "spread_in_decades": 1.6}]}, {"of": "From the adsorbed complex over the saddle. The molecule can desorb instead, so this doesn't rank gases by how readily they react.", "rates": [{"celsius": 150, "log10_per_second": {"r²SCAN+rVV10": 3.4, "HSE06-D3(BJ)": 2.6, "rev-vdW-DF2": 3.7, "RPBE": null, "ωB97M-V": 3.0}, "spread_in_decades": 1.1}, {"celsius": 250, "log10_per_second": {"r²SCAN+rVV10": 5.1, "HSE06-D3(BJ)": 4.4, "rev-vdW-DF2": 5.2, "RPBE": null, "ωB97M-V": 4.7}, "spread_in_decades": 0.8}, {"celsius": 350, "log10_per_second": {"r²SCAN+rVV10": 6.2, "HSE06-D3(BJ)": 5.6, "rev-vdW-DF2": 6.3, "RPBE": null, "ωB97M-V": 5.8}, "spread_in_decades": 0.7}]}, {"of": "Backwards from the path's end over the saddle. The molecule can desorb instead, so this doesn't rank gases by how readily they react.", "rates": [{"celsius": 150, "log10_per_second": {"r²SCAN+rVV10": 2.9, "HSE06-D3(BJ)": 2.4, "rev-vdW-DF2": 3.6, "RPBE": null, "ωB97M-V": 2.5}, "spread_in_decades": 1.2}, {"celsius": 250, "log10_per_second": {"r²SCAN+rVV10": 4.6, "HSE06-D3(BJ)": 4.1, "rev-vdW-DF2": 5.2, "RPBE": null, "ωB97M-V": 4.2}, "spread_in_decades": 1.1}, {"celsius": 350, "log10_per_second": {"r²SCAN+rVV10": 5.7, "HSE06-D3(BJ)": 5.3, "rev-vdW-DF2": 6.2, "RPBE": null, "ωB97M-V": 5.4}, "spread_in_decades": 0.9}]}]}, "states": {"about": "All of these are r²SCAN+rVV10's, unless a key names another method. An atom's number is its place in the cell, and a bonded neighbour is any atom within about 1.3 times the sum of the covalent radii, which at a saddle can be a mere contact. Energies count from the surface before the step, with any arriving gas far away. An imaginary wavenumber is from DFT's curvature along a direction that the optimiser's model gave, so its size is a lower limit. A slab's gap and edges are those of the whole thin slab at its k-points, surface states and underside included, so they aren't the material's own. Where a molecule has no bound empty level, its LUMO is a state of its box. The dipole is the whole cell's, and is positive where its positive end is on top.", "in_order": [{"state": "the surface before the step", "is": "a minimum", "lengths_Å": {"F101–Al84": 1.64}, "bonded_neighbours_Å": {"Al84": "F101 1.64, F100 1.75, O86 1.78, O87 1.80", "F101": "Al84 1.64"}, "bader_charges_e": {"Al84": 2.6, "F101": -0.87}, "gap_eV": {"r²SCAN+rVV10": 4.63, "HSE06-D3(BJ)": 5.66}, "band_edges_from_the_vacuum_eV": {"r²SCAN+rVV10": {"highest_filled": -8.27, "lowest_empty": -3.63}, "HSE06-D3(BJ)": {"highest_filled": -9.13, "lowest_empty": -3.47}}, "dipole_e_Å": -1.2}, {"state": "the arriving gas", "is": "a molecule of SiBr₄", "lengths_Å": {"Si104–Br107": 2.19}, "bonded_neighbours_Å": {"Si104": "Br107 2.19, Br106 2.19, Br105 2.19, Br108 2.19", "Br107": "Si104 2.19"}, "bader_charges_e": {"Si104": 2.72, "Br107": -0.68}, "homo_lumo_gap_eV": {"r²SCAN+rVV10": 5.37, "HSE06-D3(BJ)": 6.11}}, {"state": "the adsorbed complex", "is": "a minimum off the path, the lowest that was found with the gas whole, which may lie at another site", "energy_eV": -0.66, "lengths_Å": {"Si104–Br107": 2.19, "Br108–Al89": 3.03, "Br107–Al75": 3.59}, "bonded_neighbours_Å": {"Al75": "F102 1.64, O90 1.76, O77 1.79, O86 1.83", "Al89": "O90 1.82, O81 1.84, O78 1.85, O56 1.92, F71 1.82", "Si104": "Br106 2.19, Br107 2.19, Br105 2.19, Br108 2.22", "Br107": "Si104 2.19", "Br108": "Si104 2.22"}, "bader_charges_e": {"Al75": 2.59, "Al89": 2.6, "Si104": 2.71, "Br107": -0.66, "Br108": -0.67, "sum over the atoms from the gas": 0.05}, "gap_eV": {"r²SCAN+rVV10": 4.64, "HSE06-D3(BJ)": 5.59}, "dipole_e_Å": -0.85}, {"state": "the path's start", "is": "a minimum", "energy_eV": -0.41, "lengths_Å": {"Br107–Al84": 3.51, "Si104–F101": 3.37, "Si104–Br107": 2.2, "F101–Al84": 1.64}}, {"state": "the saddle", "is": "a saddle", "energy_eV": 0.06, "lengths_Å": {"Br107–Al84": 2.59, "Si104–F101": 2.23, "Si104–Br107": 2.31, "F101–Al84": 1.74}, "angles_deg": {"Si104–Br107–Al84": 89, "F101–Al84–Br107": 76, "Br107–Si104–F101": 75, "Al84–F101–Si104": 119}, "imaginary_wavenumber_per_cm": 65, "bonded_neighbours_Å": {"Al84": "F101 1.74, F100 1.78, O87 1.81, O86 1.82, Br107 2.59", "F101": "Al84 1.74, Si104 2.23", "Si104": "Br108 2.19, Br106 2.22, Br105 2.23, Br107 2.31, F101 2.23", "Br107": "Si104 2.31, Al84 2.59"}, "bader_charges_e": {"Al84": 2.59, "F101": -0.89, "Si104": 2.7, "Br107": -0.67}, "gap_eV": {"r²SCAN+rVV10": 4.24, "HSE06-D3(BJ)": 5.0}, "dipole_e_Å": -1.02, "other_bonds_since_the_reactants": "Al75–F100 formed, and Al63–F100 parted"}, {"state": "the path's end", "is": "a minimum", "energy_eV": -0.68, "lengths_Å": {"Br107–Al84": 2.28, "Si104–F101": 1.58, "Si104–Br107": 3.81, "F101–Al84": 2.76}, "bonded_neighbours_Å": {"Al84": "F100 1.66, O86 1.80, O87 1.82, Br107 2.28", "F101": "Si104 1.58", "Si104": "F101 1.58, Br108 2.16, Br105 2.16, Br106 2.22", "Br107": "Al84 2.28"}, "bader_charges_e": {"Al84": 2.55, "F101": -0.88, "Si104": 2.93, "Br107": -0.8}, "gap_eV": {"r²SCAN+rVV10": 3.93, "HSE06-D3(BJ)": 4.66}, "dipole_e_Å": -0.97, "other_bonds_since_the_reactants": "Al89–Br106 formed, and Al63–F100 parted"}, {"state": "the surface after the step", "is": "a minimum", "lengths_Å": {"Br107–Al84": 2.24}, "bonded_neighbours_Å": {"Al84": "F100 1.75, O86 1.78, O87 1.80, Br107 2.24", "Br107": "Al84 2.24"}, "bader_charges_e": {"Al84": 2.54, "Br107": -0.79}, "gap_eV": {"r²SCAN+rVV10": 4.29, "HSE06-D3(BJ)": 5.02}, "band_edges_from_the_vacuum_eV": {"r²SCAN+rVV10": {"highest_filled": -7.87, "lowest_empty": -3.59}, "HSE06-D3(BJ)": {"highest_filled": -8.43, "lowest_empty": -3.41}}, "dipole_e_Å": -1.17}, {"state": "the leaving gas", "is": "a molecule of SiBr₃F", "lengths_Å": {"Si104–F101": 1.58}, "bonded_neighbours_Å": {"F101": "Si104 1.58", "Si104": "F101 1.58, Br108 2.18, Br105 2.18, Br106 2.18"}, "bader_charges_e": {"F101": -0.86, "Si104": 2.94}, "homo_lumo_gap_eV": {"r²SCAN+rVV10": 5.86, "HSE06-D3(BJ)": 6.57}}]}, "structures": {"about": "Positions in Å of the reacting groups and the atoms that hold them, with the vacuum along +z. The minima and saddles are r²SCAN+rVV10's. The slab is periodic in its plane, so two bonded atoms may be printed a cell apart.", "the path's start": "Al84 7.92 0.13 15.73; O86 7.71 1.89 15.76; O87 6.61 -0.64 14.77; Al89 7.79 -4.91 15.09; F100 9.46 0.30 14.91; F101 8.23 -0.72 17.10; Si104 5.72 -1.28 19.26; Br105 4.04 -1.58 20.64; Br106 5.95 -3.12 18.07; Br107 5.21 0.41 17.95; Br108 7.54 -0.87 20.38", "the saddle": "Al84 7.73 0.04 15.96; O86 7.53 1.83 15.71; O87 6.54 -0.64 14.79; Al89 7.80 -4.94 15.13; F100 9.45 0.46 15.79; F101 8.08 -1.50 16.70; Si104 7.58 -1.80 18.86; Br105 6.85 -1.84 20.97; Br106 6.66 -3.67 18.07; Br107 6.58 0.20 18.27; Br108 9.75 -1.75 19.05", "the path's end": "Al84 7.31 0.19 16.23; O86 7.69 1.85 15.65; O87 6.47 -0.66 14.85; Al89 7.80 -4.93 15.18; F100 8.85 -0.39 16.45; F101 7.10 -2.36 17.27; Si104 6.62 -3.17 18.54; Br105 4.46 -3.22 18.65; Br106 7.37 -5.22 18.12; Br107 5.86 0.52 17.95; Br108 7.56 -2.38 20.32"}, "run_times": ["search for a molecule's low forms with the learned potential OrbMol-v2, 2 runs (5 atoms): 10 to 11 s each on 8 vCPUs (AMD EPYC, Intel Xeon).", "search for the step's paths with the learned potential PET-MAD and D3(BJ) (108 atoms): 6,777 s on 16 vCPUs (AMD EPYC).", "r²SCAN+rVV10 relaxation, with the learned potential PET-MAD choosing the steps, 11 runs (103 to 108 atoms): 47 to 348 s each on 16 vCPUs (AMD EPYC, Intel Xeon).", "r²SCAN+rVV10 single point, with a search for lower electronic states, 14 runs (103 to 108 atoms): 46 to 239 s each on 16 vCPUs (AMD EPYC, Intel Xeon, Intel Xeon 6975P-C).", "r²SCAN+rVV10 relaxation of a molecule in the DFT code, with the learned potential PET-MAD choosing the steps, 3 runs (5 atoms): 20 to 80 s each on 8 vCPUs (AMD EPYC, Intel Xeon).", "r²SCAN+rVV10 single point of a molecule in the DFT code, with a search for lower electronic states, 5 runs (5 atoms): 25 to 96 s each on 8 vCPUs (AMD EPYC, Intel Xeon).", "r²SCAN+rVV10 search for saddles and their ends in the DFT code, with the learned potential PET-MAD choosing the steps (108 atoms): 541 s on 16 vCPUs (AMD EPYC).", "rev-vdW-DF2 single point of a molecule in the DFT code, with a search for lower electronic states, 4 runs (5 atoms): 20 to 62 s each on 8 vCPUs (AMD EPYC, Intel Xeon).", "RPBE single point of a molecule in the DFT code, with a search for lower electronic states, 4 runs (5 atoms): 10 to 29 s each on 8 vCPUs (AMD EPYC, Intel Xeon).", "HSE06-D3(BJ) single point of a molecule in the DFT code, with a search for lower electronic states, 2 runs (5 atoms): 27 to 63 s each on 8 vCPUs (Intel Xeon).", "ωB97M-V single point of a molecule in the DFT code, with a search for lower electronic states, 2 runs (5 atoms): 99 to 235 s each on 8 vCPUs (Intel Xeon).", "rev-vdW-DF2 single point, with a search for lower electronic states, 3 runs (103 atoms): 48 to 57 s each on 16 vCPUs (AMD EPYC, Intel Xeon).", "RPBE single point, with a search for lower electronic states, 3 runs (103 atoms): 21 to 74 s each on 16 vCPUs (AMD EPYC, Intel Xeon).", "HSE06-D3(BJ) single point, with a search for lower electronic states, 2 runs (103 atoms): 11 to 14 s each on one H200.", "ωB97M-V single point, with a search for lower electronic states, 2 runs (103 atoms): 21 to 22 s each on one H200.", "rev-vdW-DF2 single points on 4 structures in the DFT code, with a search for lower electronic states (108 atoms): 339 s on 16 vCPUs (Intel Xeon).", "RPBE single points on 4 structures in the DFT code, with a search for lower electronic states (108 atoms): 216 s on 16 vCPUs (Intel Xeon).", "HSE06-D3(BJ) single points on 4 structures in the DFT code, with a search for lower electronic states (108 atoms): 56 s on one H100.", "ωB97M-V single points on 4 structures in the DFT code, with a search for lower electronic states (108 atoms): 90 s on one H100.", "r²SCAN+rVV10 force constants by finite differences in the DFT code, 5 runs (103 to 108 atoms): 261 to 1,086 s each on 16 vCPUs (AMD EPYC, Intel Xeon).", "r²SCAN+rVV10 force constants by finite differences in the DFT code, 2 runs (5 atoms): 205 to 286 s each on 8 vCPUs (Intel Xeon).", "search for bound states with the learned potential PET-MAD and D3(BJ) (108 atoms): 266 s on 16 vCPUs (AMD EPYC).", "search for low forms with the learned potential PET-MAD and D3(BJ) (103 atoms): 1,567 s on 16 vCPUs (AMD EPYC).", "HSE06-D3(BJ) single point, with a search for lower electronic states (103 atoms): 144 s on 16 vCPUs (AMD EPYC).", "ωB97M-V single point, with a search for lower electronic states (103 atoms): 844 s on 16 vCPUs (Intel Xeon).", "r²SCAN+rVV10 relaxation of a molecule in the DFT code, with the learned potential OrbMol-v2 choosing the steps, 2 runs (5 atoms): 16 to 17 s each on 16 vCPUs (AMD EPYC).", "HSE06-D3(BJ) single point of a molecule in the DFT code, with a search for lower electronic states, 2 runs (5 atoms): 11 s each on one H200.", "ωB97M-V single point of a molecule in the DFT code, with a search for lower electronic states (5 atoms): 17 s on one H100.", "ωB97M-V single point of a molecule in the DFT code, with a search for lower electronic states (5 atoms): 17 s on one H200."]}